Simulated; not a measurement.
{"formula": "FeB", "space_group": "Pnma", "property": "a structure, formation energy and energy above competing phases from up to four learned potentials", "method": {"name": "a look by learned potentials, starting from the crystal as relaxed in r²SCAN", "program": "UPET 0.3.1; MACE 0.3.16; ASE 3.30", "run_in": "the learned potential PET-OMATPES", "as_run": ["Learned potentials relaxed the crystal again, with its symmetry kept, so the structure and all values here come from their relaxations and not from DFT's. They give no moments and no gap. This is PET-OMATPES's structure."], "in_general": "Up to four learned potentials, and not DFT, relax the crystal, its elements and its likeliest competing phases: PET-MAD 1.6 and PET-OMATPES, which learned r²SCAN, and PET-OMat and MACE-MPA-0, which learned PBE. The first that suits it gives the values. None has dispersion or tells magnetic orders apart. For nine in ten dense, nonmagnetic crystals, volume was within 1% of r²SCAN's, and energy above competing phases within 25 meV per atom. ASE relaxes each structure, and our own scripts compare their energies. A gas is taken as a solid, with a fixed correction to r²SCAN's gas in the potentials that learned that functional.", "caveats": ["In our tests against r²SCAN, PET-OMATPES's formation energies were typically 0.1 eV too high for each Fe (with a scatter of 0.15)."]}, "notes": ["potential | learned from | space group | volume (Å³ per atom) | formation energy (eV per atom) | height above the lowest mixture (meV per atom) | height above the formula's lowest other listed structure (meV per atom)", "In our tests against r²SCAN, PET-OMATPES's formation energies were typically 0.1 eV too high for each Fe (with a scatter of 0.15).", "Fixed settings of the potentials' relaxations of a crystal and its competing phases, unless a run says otherwise: BFGS moves the atoms and the cell together, in steps of up to 0.15 Å, until the forces are under 0.003 eV/Å or ten energies in a row lie within 0.04 meV per atom. It stops after 300 steps, or fewer in a cell of over 20 atoms, and has then settled only if its energy moved by under 2 meV per atom in the last fifth of those steps."], "values": {"volume_in_a_learned_potential_at_its_own_relaxed_structure_in_Å³_per_atom": 8.14, "formation_energy_in_a_learned_potential_at_its_own_relaxed_structures_in_eV_per_atom": -0.242, "energy_above_competing_phases_in_a_learned_potential_at_its_own_relaxed_structures_in_meV_per_atom": 13}, "structure": {"cell": {"a": 5.488, "b": 2.926, "c": 4.05}, "sites": [["Fe", "4c", 0.1806, 0.25, 0.1207], ["B", "4c", 0.0357, 0.25, 0.6156]], "relaxed_in": "r²SCAN", "starting_structure": "a measured one from the Crystallography Open Database"}, "notes_on_the_results": {"notes": ["Learned potentials relaxed the crystal again, with its symmetry kept, so the structure and all values here come from their relaxations and not from DFT's. They give no moments and no gap. This is PET-OMATPES's structure.", "Relaxed FeB: space group Pnma, 8 atoms in the primitive cell, 8.14 Å³ per atom, 6.80 g/cm³", "{\"group\": \"Pnma\", \"cell\": {\"a\": 5.495, \"b\": 2.921, \"c\": 4.058}, \"sites\": [[\"Fe\", \"4c\", 0.1788, 0.25, 0.1193], [\"B\", \"4c\", 0.0348, 0.25, 0.6146]]}", "Neighbours: Fe has 7 B at 2.15 to 2.20 Å and 10 Fe at 2.62 to 2.94 Å. B has 2 B at 1.77 Å (111° apart) and 7 Fe at 2.15 to 2.20 Å.", "PET-OMATPES | r²SCAN | Pnma | 8.14 | −0.242 | −34 | 13", "PET-OMat | PBE | Pnma | 7.97 | −0.369 | −61 | 9", "MACE-MPA-0 | PBE | Pnma | 7.81 | −0.388 | −59 | 3", "Each potential's energies are on its own scale. It relaxed the elements too, and the listed phases that were likeliest to compete: 11 compounds of other formulas and 2 other structures of this formula. In PET-OMATPES the energy above these competing phases is 13 meV per atom, which is the height above the lowest other listed structure.", "PET-MAD is left out, since it learned from calculations without spin. Given the above, the following numbers count as no result, and can be far off. PET-MAD gave a volume of 7.69 Å³ per atom, a formation energy of −0.611 eV per atom, a height of −78 meV per atom above the lowest mixture and a height of 24 meV per atom above the formula's lowest other listed structure.", "In PET-OMATPES, the lowest mixture is 81% Fe₄B₃ (structure by analogy, space group Pnma) and 19% FeB₄ (from the Materials Project, space group Pnnm), by atoms. In PET-OMat, it is 61% Fe₅B₆ (from Alexandria, space group Cmmm) and 39% Fe₄B₃ (structure by analogy, space group C2/c), by atoms. In MACE-MPA-0, it is 69% Fe₅B₆ (from Alexandria, space group Cmmm) and 31% Fe₃B₂ (from OQMD, space group P4/mbm), by atoms. In PET-MAD, it is 50% Fe₂B (from the Materials Project, space group I4/mcm) and 50% FeB₂ (from the Materials Project, space group Pnma), by atoms. In PET-OMATPES, the formula's lowest other listed structure is FeB (from the Materials Project, space group I4_1/amd). In PET-OMat, MACE-MPA-0 and PET-MAD, it is FeB (from the Materials Project, space group Cmcm).", "Relaxing the crystal took 15 steps in PET-OMATPES (from PET-OMat's result), 15 steps in PET-OMat and 15 steps in MACE-MPA-0."]}, "run_times": {"this_calculation": ["The learned potentials MACE-MPA-0, PET-MAD, PET-OMat and PET-OMATPES, relaxation in each, 18 runs: from 21 s (1 atom) to 99 s (72 atoms) on 4 vCPUs (AMD EPYC), summing to 10 min."]}}